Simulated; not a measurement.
{"fragment": "AlH(CH3)Cl", "formula": "AlCH4Cl", "face": "γ-TiAl(110)", "about": "Part of a network of reactions for the thermal atomic layer deposition of TiAl on itself. The slab was cut from the crystal at rev-vdW-DF2's lattice (a = 2.808, c = 4.064 Å), and is 8.4 Å thick, with its lowest 57% of atoms held and Al outermost. Its indices are those of the usual four-atom cell, whose a is √2 times that one. In rev-vdW-DF2 it had the lowest surface energy, by only 1 to 3%, of 8 endings of 5 low-index faces that aren't polar, each in its smallest cell, at chemical potentials midway between those of the film's equilibria with its two neighbouring solids. In rev-vdW-DF2's tests of this slab with Cl, CO and an adatom, a finer k-mesh than the energies' moved an energy of adsorption by up to 0.02 eV (1.3%), a wider cell (where the site was the same) by 0.02 eV (1.4%), and more held layers by 0.09 eV (6.0%), where the percentages are of those energies' mean size. The film is taken to be this form of the crystal, though it may grow in another, or be amorphous. The clean slab has no moment in rev-vdW-DF2, but r²SCAN+rVV10 has a magnetic state that is 5 meV an atom lower, which isn't used.", "method": "Plane-wave PAW DFT. rev-vdW-DF2 made the structures and vibrations, from starts that learned potentials proposed, and r²SCAN+rVV10, optB88-vdW and RPBE are single points on those structures. optB88-vdW is close kin to rev-vdW-DF2, so their agreement shows little, and RPBE has no dispersion, so it binds large fragments too weakly. A star marks what is adsorbed. Each fragment is alone in its cell on a clean face, where a film that grows is crowded and rough. Energies are electronic, with no zero-point energy unless they say so. The slab is Al48Ti36, with its lowest 48 atoms held, in a cell of 1.37 nm² by 25 Å, with a dipole correction. Its k-mesh is 2×2 shifted for structures and 3×3 for energies, which are extrapolated from a Gaussian smearing of 0.2 eV. Each energy had a search for lower electronic states. rev-vdW-DF2's also tested for a magnet, and the other methods have spin only where it found one. Free molecules and solids were relaxed in rev-vdW-DF2 too, in cells and meshes of their own, and each method has one cutoff for them and the slab. Atoms count as bonded within 1.22 times the sum of their covalent radii plus 0.1 Å, and hollows of different stacking aren't told apart. Wavenumbers are with the slab held still, so by the reduced mass the stretch of a bond to one of its atoms is too low, by up to about half where that atom is much the lighter.", "search": "The learned potential PET-MAD relaxed 112 starts, which were made by docking it at random sites. It then tried 64 changes to the lowest. Another learned potential relaxed 144 more starts. DFT relaxed 5 of the proposed structures.", "known_errors": ["Against 9 binding energies of H, O and small molecules on Ru, Rh and Ir, derived from measurements, the mean absolute error was 0.33 eV (29% of the mean size) in rev-vdW-DF2, 0.49 (43%) in r²SCAN+rVV10, 0.33 (29%) in optB88-vdW and 0.29 (25%) in RPBE. In rev-vdW-DF2, all of them were too strong. RPBE's error is mostly that of NH₃ and two alkanes, which it binds too weakly or not at all. In rev-vdW-DF2, 7 differences between them of over 0.2 eV (0.61 on average) were 25% off, and 100% had the right sign. So rev-vdW-DF2 missed our pass mark (0.2 eV and 25%, with differences under 50% off and 85% right in sign). Trends between faces are barely tested. No measured case had a halogen, a precursor or a large ligand, or was on Mo or a compound.", "In all 26 whole reactions that were checked against tabulated enthalpies (of metal halides, carbonyls and RuO₄), all four methods put the way from the gaseous precursor to the film too far uphill, by a mean 1.6 to 1.9 eV a molecule (47% to 57% of the mean size). Their spread doesn't show this error, and how it's shared among the steps is unknown.", "A random 75 early fragments were searched again, about three times as hard and from another seed. In rev-vdW-DF2 that found a state over 0.1 eV lower (3% of a mean formation energy) in 6 of them, by at most 0.8 eV. The larger ones among them had had about 50 to 65 starts on PET-MAD, where later ones have 112."], "first_starts_that_became_something_else_on_PET-MAD": {"Al(CH3)Cl* + H*": 29, "Al(CH3)* + Cl* + H*": 1}, "adsorption_energy_eV": {"reaction": "AlH(CH3)Cl(g) → AlH(CH3)Cl*", "rev-vdW-DF2": -1.78, "r²SCAN+rVV10": -2.0, "optB88-vdW": -1.77, "RPBE": -1.19, "range": "0.81 eV, 48% of their mean size (0.23 eV without RPBE)", "signs": "agree"}, "formation_energy_eV": {"reaction": "Al(solid) + CH4(g) + HCl(g) → AlH(CH3)Cl* + 0.5 H2(g)", "rev-vdW-DF2": -1.81, "r²SCAN+rVV10": -1.94, "optB88-vdW": -2.0, "RPBE": -1.18, "range": "0.82 eV, 47% of their mean size (0.19 eV without RPBE)", "signs": "agree"}, "desorption": {"about": "Whole, by detailed balance with an ideal gas, assuming that every collision sticks with no barrier, on 15 sites a nm². It may react sooner. The adsorbate's atoms vibrate harmonically on a rigid slab, with imaginary modes and those under 50 cm⁻¹ raised to that, which understates the entropy of what is loosely bound.", "°C": [200, 300, 400], "rev-vdW-DF2_zero_point_change_on_adsorbing_eV": 0.03, "free_energy_of_adsorption_at_10_Pa_eV": {"rev-vdW-DF2": [-0.43, -0.16, 0.1], "r²SCAN+rVV10": [-0.65, -0.38, -0.11], "optB88-vdW": [-0.42, -0.14, 0.12], "RPBE": [0.16, 0.43, 0.7]}, "log10_rate_constant_per_s": {"rev-vdW-DF2": [-0.7, 2.5, 4.7], "r²SCAN+rVV10": [-2.9, 0.6, 3.1], "optB88-vdW": [-0.5, 2.6, 4.8], "RPBE": [5.7, 7.7, 9.1], "range": [8.6, 7.1, 6.0], "range_without_RPBE": [2.4, 2.0, 1.7]}}, "in_rev-vdW-DF2": {"bonded": "Al to 4 Al and 1 Ti; Cl to 1 Al; H to 1 Al", "bonds_to_the_slab_Å": {"Al1–Al(s)": [2.66, 2.9, 2.95, 3.16], "Al1–Ti(s)": [2.82], "Cl6–Al(s)": [2.37], "H7–Al(s)": [1.74]}, "own_bonds_Å": {"Al1–C2": 1.98, "C2–H3": 1.1, "C2–H4": 1.1, "C2–H5": 1.1, "Al1–Cl6": 2.38, "Al1–H7": 1.8}, "bader_charge_e": -1.03, "bader_charges_e": {"Al1": 1.44, "C2": -0.69, "H3": -0.01, "H4": 0.01, "H5": -0.02, "Cl6": -0.88, "H7": -0.87}, "work_function_eV": {"clean": 4.29, "with_it": 4.56}, "d_band_centre_of_the_bonded_atoms_when_clean_eV": 1.13, "largest_move_of_a_slab_atom_Å": 0.19, "wavenumbers_cm-1": "56 77 92 100 140 160 195 204 295 563 603 644 645 1096 1172 1317 1388 1391 2915 2986 3004", "poses_and_their_eV_above_it_on_the_structures_mesh": [["Al to 4 Al and 1 Ti; Cl to 1 Al; H to 1 Al", 0.0], ["Al to 3 Al and 1 Ti; Cl to 1 Al; H to 1 Al", 0.01], ["Al to 3 Al and 1 Ti; Cl to 1 Al; H to 1 Al", 0.02], ["Al to 2 Al and 2 Ti; Cl to 1 Al; H to 1 Ti", 0.03], ["Al to 2 Al and 1 Ti; Cl to 1 Al; H to 1 Al", 0.33]], "structure_Å": "Al1 0.00 0.00 1.54; C2 0.28 1.30 3.00; H3 -0.50 2.08 2.99; H4 0.25 0.80 3.98; H5 1.25 1.82 2.93; Cl6 -1.75 -1.30 2.48; H7 1.37 -1.14 1.83; Ti(s) -0.19 0.18 -1.26; Al(s) 1.92 -1.25 0.18; Al(s) -2.24 -1.23 0.16; Al(s) 1.90 1.60 -0.05; Al(s) -2.22 1.60 -0.02"}, "run_times": ["a search for a fragment's poses with the learned potential PET-MAD (91 atoms): 792 s on 16 vCPUs (Intel Xeon).", "relaxations with a learned potential, and not DFT (91 atoms): 9 s on one shared H100.", "rev-vdW-DF2 relaxation of a slab, 6 runs (84 to 91 atoms): 24 to 1,180 s each on 16 vCPUs (AMD EPYC, Intel Xeon).", "rev-vdW-DF2 single point on a slab, with a search for lower electronic states, 4 runs (84 to 91 atoms): 22 to 540 s each on 16 vCPUs (AMD EPYC, Intel Xeon).", "r²SCAN+rVV10 single point on a slab, with a search for lower electronic states, 2 runs (84 to 91 atoms): 85 to 151 s each on 16 vCPUs (AMD EPYC, Intel Xeon).", "optB88-vdW single point on a slab, with a search for lower electronic states, 2 runs (84 to 91 atoms): 35 to 75 s each on 16 vCPUs (AMD EPYC).", "RPBE single point on a slab, with a search for lower electronic states, 2 runs (84 to 91 atoms): 26 to 62 s each on 16 vCPUs (AMD EPYC, Intel Xeon).", "rev-vdW-DF2 force constants of an adsorbate by finite differences in the DFT code, 2 runs (91 atoms): 328 to 1,116 s each on 16 vCPUs (AMD EPYC, Intel Xeon)."]}